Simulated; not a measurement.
{"formula": "Na2Mn3Cl8", "space_group": "R-3m", "property": "magnetic ordering temperature, exchange couplings and magnons", "method": {"name": "r²SCAN+U (U = 1.7 eV on Mn) fit to collinear orders' energies, with a classical Monte Carlo", "program": "The DFT code and UppASD 6.0.2", "known_error": "On oxides and fluorides with a U it was mostly too low, and came within a quarter of the measured ordering temperature for 7 of 9 in our first test but only 1 of 11 in a second, where it gave 0.1 to 2 times the measured one, and it was far too high for a ferromagnetic iodide."}, "notes": ["These values belong to the calculated collinear order, which may well not be the real one, and another order would have others.", "The couplings are from the energies of collinear orders, with the relaxed crystal held. 11 runs were made, in cells of up to 26 atoms. The k-meshes have 18 to 27 points.", "The Curie–Weiss temperature is much rougher than an ordering temperature, and can have the wrong sign where couplings compete.", "A coupling's neighbours are the number of such pairs that an atom of its first site has, on average.", "With the same couplings, quantum spins S would have mean-field and Curie–Weiss temperatures (S + 1)/S times as large as these classical ones.", "With a U the couplings and magnons may still be too strong. Classical spins order too low, which can hide that in the temperature.", "The remaining notes are on the crystal's structure and ground state.", "In our tests on five chlorides and bromides, the gap in r²SCAN with a U was up to 1.5 eV too narrow.", "r²SCAN+U can choose the wrong magnetic order, or give one to a crystal that really has none."], "caution": "The crystal's structure or ground state is in some doubt; see the notes after the results.", "values": {"neel_temperature_K": null, "mean_field_temperature_K": 9.2, "curie_weiss_temperature_K": 6.8, "model_keeps_the_order": true, "magnon_bandwidth_meV": null, "mean_spins_with_what_they_induce_μB": {"Mn": 5.0}, "chief_couplings": [{"pair": "Mn–Mn", "distance_Å": 3.73, "neighbours": 4, "spins": "parallel", "J_meV": 0.73}, {"pair": "Mn–Mn", "distance_Å": 6.88, "neighbours": 4, "spins": "opposed", "J_meV": -0.08}, {"pair": "Mn–Mn", "distance_Å": 7.46, "neighbours": 4, "spins": "parallel", "J_meV": -0.17}, {"pair": "Mn–Mn", "distance_Å": 7.46, "neighbours": 2, "spins": "parallel", "J_meV": -0.08}]}, "measured": ["The measured magnetic order is antiferromagnetic, in an incommensurate pattern, at 0.3 K, by neutron diffraction, on a powder (Paddison et al., arXiv:2304.08680, 2023).", "The measured Néel temperature is 1.6 K, by neutron diffraction and magnetic measurements, on a powder (Paddison et al., arXiv:2304.08680, 2023).", "The measured Weiss temperature is −4.6 K, from the magnetic susceptibility, on a powder (Paddison et al., arXiv:2304.08680, 2023).", "A real order can be non-collinear, or repeat over a longer distance than any of the few arrangements that are calculated.", "A measured Weiss temperature is the intercept of a fit, and depends on the range that is fitted and on the crystal field as well as on the exchange.", "Measured: Curie-Weiss temperature -4.6 K (from the magnetic susceptibility, on a powder)."], "structure": {"cell": {"a": 7.46, "c": 19.616}, "sites": [["Na", "6c", 0, 0, 0.3418], ["Mn", "9d", 0.5, 0, 0.5], ["Cl", "6c", 0, 0, 0.0952], ["Cl", "18h", 0.1585, 0.8415, 0.2399]], "relaxed_in": "r²SCAN+U (U = 1.7 eV on Mn)", "starting_structure": "a measured one from the Crystallography Open Database"}, "ground_state": {"method": "r²SCAN+U", "program": "dft", "energy_above_hull_meV_per_atom": 1, "magnetic_order": "antiferromagnetic", "kind_of_order_is_decided_in_this_method": false}, "notes_on_the_results": {"notes": ["They are fitted to E = −Σ J e·e over pairs of unit vectors, so a positive J favours parallel spins. There are 5 couplings, out to 7.5 Å, which take in those of longer bonds. Of the couplings, 1 is too small to tell from none, and taken as none. The fit misses the energies by 0.02 meV per spin, where those energies span 2.2 meV per spin.", "All of one atom's couplings add up to: Mn +2.36 meV. In such a sum each counts as positive where it favours this order. In the model, parallel spins lie 0.31 meV per spin above this order, with the structure held.", "Cooled in UppASD, the model ends in a spiral or canted state, 0.01 meV per spin below this order. That gain is only 0.7% of the cooled state's energy. In that state the Mn–Mn pairs at 3.73 Å that are parallel in this order have a mean cosine of +0.92, and the Mn–Mn pairs at 7.46 Å that are parallel in this order have a mean cosine of +0.70. That is so near to this order that it counts as the same.", "In a classical Monte Carlo (UppASD) it orders at 3.1 K, against 9.2 K in mean field. In one direction the order has next to no stiffness, so the Monte Carlo's figure depends much on the shape of the sample that was simulated, and isn't given as a value.", "Since this order isn't stable in the model, it has no magnons.", "The remaining notes are on the crystal's structure and ground state.", "The magnetic order is undecided, since the lowest states are too close to rank with confidence.", "The gap depends on the order: in r²SCAN+U and on the same k-points, another state, with a net moment of 15.0 μB per formula unit, has a gap that is 0.06 eV narrower."]}, "run_times": {"this_property": ["r²SCAN+U single point, 4 runs (spin-polarised): from 11 s (13 atoms, 3×3×3 k-mesh) to 21 s (26 atoms, 25 k-points) on 4 vCPUs (AMD EPYC), summing to 65 s.", "r²SCAN+U single point, 7 runs (26 atoms, spin-polarised): from 8 s to 14 s (both of those: 18 k-points) on 16 vCPUs (AMD EPYC), summing to 80 s.", "UppASD, classical Heisenberg Monte Carlo temperature scan with the model's ground state (6 spins and 42 couplings per cell, supercells of some thousands of spins): 1.9 min on 16 vCPUs (AMD EPYC).", "Together these used 56 vCPU-minutes."]}}